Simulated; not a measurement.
{"material": "amorphous Bi₅₉Nb₄₁ oxide", "nominal_atomic_percent": {"Bi": 20.27, "Nb": 14.09, "O": 65.64}, "how_its_cells_were_made": "The learned potential PET-MAD-S 1.6 cooled 6 melts of about 99 atoms (starting temperature 3700 to 4300 K) at 82 to 94 K/ps, with its pressure corrected to DFT's, to 45% of their starting temperature, and then to 300 K in a few ps. VASP, in r²SCAN+rVV10 without spin, then relaxed each glass's atoms and volume at 0 K. Springs kept the hot anions from pairing. So fast a quench leaves more disorder than a real glass has, and the composition may really crystallise or unmix.", "cells": 6, "density": {"method": "The volume that VASP's r²SCAN+rVV10 gave after the learned potential's quench.", "known_error": "It was 4% from the measured density (root mean square) in 45 oxide glasses and dense films.", "g_per_cm3": 6.98}, "thermal_conductivity": {"method": "Calculated by the harmonic theory of Allen and Feldman, in r²SCAN+rVV10 without spin, by our plane-wave PAW DFT code. That relaxed each cell's atoms again at its volume, to 0.003 eV/Å, and found its force constants by perturbation theory, at 500 eV and Γ. They were interpolated to 4×4×4 wavevectors, with the long-ranged forces of the Born charges. A mode's diffusivity sums its couplings to the others by the heat flux, and we gave that sum's delta function a Gaussian's standard deviation of 0.91 to 0.94 meV, which is four spacings of the lower half of the modes. The modes have Bose–Einstein statistics, and the structure is frozen at every temperature. Anharmonicity, the long free paths of sound waves, any electrons' heat and a film's interfaces are left out.", "known_error": "It usually reads low, and it failed its check on films. For about 55 bulk oxide glasses at room temperature, it gave a median 0.8 of the measured value, and 0.65 to 1.1 for eight in ten. About a quarter of those were measured as diffusivities, which we multiplied by our own heat capacities. For 19 oxide and nitride films the median was 0.8 too, but that range was 0.5 to 1.6, and it predicted the changes between one laboratory's films no better than assuming none. In–Zn and In–Ga–Zn oxides read 0.45 to 0.75, and no oxide of Hf or Zr could be checked. Other temperatures are nearly unchecked, and the cold values can be much lower still, as Si₃N₄'s was at 100 K.", "numerical_tests": "In tests on three to fourteen oxide cells each, other k-points, a higher cutoff or HSE06 moved the value at 300 K by under 2%. Twice the atoms moved Al₂O₃'s by 2%, and SiO₂'s by −1 ± 8%. VASP's force constants, with our own sum, agreed within 3% in two cells.", "cautions": ["Some of these results are doubtful; see the notes after them."], "at_300_k_w_per_m_k": 0.576, "its_standard_error_over_the_cells": 0.02, "by_cell_at_300_k_w_per_m_k": {"1": 0.582, "2": 0.641, "3": 0.526, "4": 0.613, "5": 0.545, "6": 0.551}, "thermal_diffusivity_at_300_k_mm2_per_s": 0.274, "by_temperature_w_per_m_k": {"100 K": 0.303, "150 K": 0.406, "200 K": 0.482, "250 K": 0.537, "300 K": 0.576, "400 K": 0.625, "500 K": 0.653, "600 K": 0.669}, "notes_on_the_results": {"cautions": ["In cell 4, some interpolated modes away from Γ are imaginary, and are left out."]}}, "minimum_thermal_conductivity": {"method": "Cahill and Pohl's formula, for comparison, with the speeds of sound from Voigt's averages of VASP's r²SCAN+rVV10 elastic constants. For those a learned potential proposed how the ions follow a strain.", "known_error": "For about 75 oxides and nitrides, the value at 300 K was a median 1.0 times the measured one, and 0.7 to 1.6 for eight in ten. Such cells' Young's moduli average about a fifth under the measured ones, so the speeds are probably a tenth low.", "longitudinal_and_transverse_speeds_km_per_s": [3.38, 1.86], "at_300_k_w_per_m_k": 0.61, "at_high_temperature_w_per_m_k": 0.64}, "thermodynamics": {"method": "Our harmonic sums over the same r²SCAN+rVV10 modes of our DFT code, at constant volume.", "known_error": "They weren't checked against measurements. They leave out anharmonicity, expansion, the glass transition and the configurational entropy.", "heat_capacity_j_per_g_k": {"100 K": 0.15, "150 K": 0.207, "200 K": 0.249, "250 K": 0.279, "300 K": 0.301, "400 K": 0.329, "500 K": 0.344, "600 K": 0.354}, "vibrational_entropy_at_300_k_j_per_k_and_mole_of_atoms": 24.9, "zero_point_energy_mev_per_atom": 59.6}, "vibrations": {"method": "Our sums over the same harmonic r²SCAN+rVV10 modes and Allen–Feldman diffusivities of our DFT code, with the cells pooled. A participation ratio is 1 where all atoms share a mode's energy equally.", "known_error": "They weren't checked against measurements. In four cells of various glasses, VASP's wavenumbers agreed within about 5 cm⁻¹ (root mean square). So small a cell describes the lowest band poorly, and overstates a localised mode's participation ratio.", "columns": ["per cent of the modes", "their mean diffusivity in mm²/s", "per cent of the conductivity at 300 K", "their mean participation ratio at Γ", "per cent of the infrared intensity at Γ, by the Born charges of every cell"], "by_wavenumber_per_cm": {"0 to 50": [5.7, 0.446, 11.6, 0.19, 0.6], "50 to 100": [12.6, 0.279, 16.0, 0.23, 2.4], "100 to 150": [9.8, 0.24, 10.5, 0.35, 5.6], "150 to 200": [9.1, 0.25, 9.9, 0.39, 6.0], "200 to 250": [8.4, 0.265, 9.2, 0.37, 5.9], "250 to 300": [7.6, 0.275, 8.3, 0.35, 7.6], "300 to 350": [7.3, 0.281, 7.7, 0.35, 9.2], "350 to 400": [6.6, 0.265, 6.2, 0.3, 8.0], "400 to 450": [5.7, 0.24, 4.5, 0.24, 7.2], "450 to 500": [5.0, 0.237, 3.7, 0.21, 8.9], "500 to 550": [4.5, 0.235, 3.0, 0.2, 8.4], "550 to 600": [4.0, 0.278, 2.8, 0.2, 8.1], "600 to 650": [3.6, 0.298, 2.4, 0.22, 7.7], "650 to 700": [2.9, 0.344, 2.1, 0.22, 6.4], "700 to 750": [2.2, 0.322, 1.3, 0.2, 3.1], "750 to 800": [1.9, 0.17, 0.5, 0.13, 2.1], "800 to 850": [2.0, 0.092, 0.3, 0.08, 1.9], "850 to 900": [1.0, 0.073, 0.1, 0.06, 0.7]}}, "dielectric_response": {"method": "Perturbation theory in r²SCAN+rVV10 by our DFT code, on a shifted 2×2×2 mesh, with the ions' part from the harmonic modes at Γ. One soft mode can dominate that part in a cell, so these are medians over every cell.", "known_error": "These weren't themselves checked against measurements. In 356 oxide cells both constants were a median 2% above those of a method in VASP, whose static constant erred by about 25% against measured oxides. That one was 1.6 to 1.8 times too high for five of nine films with much La or Zr, and only 0.4 to 0.6 of the four highest measured constants, those of Nb₂O₅, SrTa₂O₆, LaLuO₃ and a bismuth borate.", "electronic_dielectric_constant": 5.0, "static_dielectric_constant": 32.6, "mean_born_charges_e": {"Bi": 4.4, "Nb": 5.79, "O": -2.58}}, "run_times": ["r²SCAN+rVV10 relaxation, perturbation theory with a field and Allen–Feldman sums in our DFT code, 6 runs (99 atoms): 654 to 911 s each on 16 vCPUs (AMD EPYC)."]}